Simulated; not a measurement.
{"formula": "Tl4RhSbCl12", "space_group": "P4/mmm", "property": "spin–orbit splittings at the band edges", "method": {"name": "r²SCAN with spin–orbit coupling", "program": "dft", "known_error": "In our tests on 11 semiconductors with no atom heavier than tellurium, r²SCAN's split-off energies were typically 5% under the measured ones (in Carrier and Wei, arXiv:cond-mat/0403409), while its gaps are usually too narrow, and its spin splittings have had only one test against measurement (Sakano et al., arXiv:1205.3005)."}, "notes": ["The bands, and so the gap, were made self-consistent with spin–orbit coupling, with no atom moved.", "The crystal has an inversion, which with time reversal keeps every level twofold, so no band's spins are split."], "caution": "Some of these results are doubtful; see the notes after them.", "values": {"r²SCAN_gap_without_the_coupling_eV": 0.53, "r²SCAN_gap_with_the_coupling_eV": 0.47, "valence_top_at": "A", "conduction_bottom_at": "Γ", "valence_split_off_energy_eV": 0.18, "valence_spin_splitting_meV": 0, "valence_spin_splitting_coefficient_α_eV_Å": 0, "conduction_spin_splitting_meV": 0, "conduction_spin_splitting_coefficient_α_eV_Å": 0}, "structure": {"cell": {"a": 6.86, "c": 9.892}, "sites": [["Tl", "4i", 0, 0.5, 0.2184], ["Rh", "1a", 0, 0, 0], ["Sb", "1d", 0.5, 0.5, 0.5], ["Cl", "2g", 0, 0, 0.2373], ["Cl", "2h", 0.5, 0.5, 0.2566], ["Cl", "4j", 0.2416, 0.2416, 0], ["Cl", "4k", 0.2544, 0.2544, 0.5]], "relaxed_in": "r²SCAN+rVV10", "starting_structure": "a guess, made by putting other elements into another crystal's structure, and relaxing or resizing it with learned potentials"}, "ground_state": {"method": "r²SCAN+rVV10", "program": "dft", "energy_above_hull_meV_per_atom": 0, "magnetic_order": "none"}, "notes_on_the_results": {"notes": ["In so narrow a gap the coupling may have inverted the bands, which this calculation doesn't check.", "Without the coupling, the valence edge at A has three levels within 154 meV. With it, the second pair of levels there lies 144 meV lower than the first, and the third 286 meV lower. That fits one threefold level which the crystal field has split, with a split-off energy of 183 meV, though the levels' orbitals weren't examined. The coupling has the reverse of its sign in p orbitals, so papers often give this energy a minus sign.", "Without the coupling, the conduction edge isn't a threefold level that lies clear of the other bands, so it gets no split-off energy.", "The remaining notes are on the crystal's structure and ground state.", "In our tests on compounds of Rh, Ir, Pd, Pt or Au with oxygen or a halogen, so narrow a gap in r²SCAN+rVV10 was typically 45 to 65% narrower than HSE06's, which may itself be too wide."]}, "run_times": {"this_property": ["r²SCAN single point, 2 runs (18 atoms): 12 s (36 k-points) and 21 s (96 k-points) on 4 vCPUs (Intel Xeon).", "r²SCAN single point with band energies (18 atoms, 64 k-points, bands at 40 k-points): 12 s on 16 vCPUs (AMD EPYC).", "r²SCAN single point with band energies (18 atoms, 64 k-points, bands at 7 k-points): 19 s on 4 vCPUs (Intel Xeon).", "r²SCAN+SOC single point with band energies (18 atoms, 36 k-points, with a search for the band edges over many further k-points): 15 s on 16 vCPUs (AMD EPYC).", "Together these used 11 vCPU-minutes."]}}